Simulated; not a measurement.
{"title": "Selective deposition: a molecule's loss from a full layer of HCOOH [formic acid] on bare W(110), by H₂ [hydrogen]", "notation": "A star marks what is bound to the surface. Where an atom or a bond is called the face's, it may be the layer's.", "scope": "Only a few sorts of loss were searched, and “the by-product” is whatever leaves the layer. The co-reactant has to react within the layer. Any that splits elsewhere on the metal and diffuses in is left out. No other isomer of what leaves was searched.", "series": [{"series": "Selective deposition: a molecule's loss from a layer of HCOOH [formic acid] on each surface, by H₂ [hydrogen]", "what_changes": "the surface"}, {"series": "Selective deposition: a molecule's loss from a layer of each inhibitor on bare W(110), by H₂ [hydrogen]", "what_changes": "the inhibitor"}, {"series": "Selective deposition: a molecule's loss from a layer of HCOOH [formic acid] on bare W(110), by each co-reactant", "what_changes": "the co-reactant"}], "method": {"slab": "The slab was cut from the bulk crystal, with 4 atomic layers. The lowest 2 are held at the bulk's places. Its pattern was then repeated in a wider cell. It carries a layer of CHO₂ from HCOOH, held by O–W bonds (HCOOH → CHO₂* + ½ H₂), with 11 in the cell, or 7.4 per nm². Learned potentials proposed that packing, and it's full by our own criterion. For each sort of loss up to three molecules were tried, from the half that the potential finds better held (or the nearest pairs, for a disulfide), and the easiest is given. A weaker one may go sooner, and the last ones later. For this record DFT relaxed all but the 42 held atoms of the slab's 128 (W₈₄C₁₁H₁₁O₂₂), in a periodic cell of 12.94 by 12.94 Å at 118° (1.48 nm²) that is 27.5 Å high.", "dft": "Plane-wave PAW DFT, with a cutoff of 540 eV (around which the plane waves fade out), a 2×2 mesh of k-points shifted from Γ by 0.5 and 0.5 of a step, Gaussian smearing of 0.2 eV and a dipole correction. Each gas is one molecule in a box, at the same cutoff. Structures were converged on r²SCAN+rVV10's own forces, to 0.03 eV/Å unless a doubt says otherwise, by our optimiser, in which a learned potential only chooses the next point. Each energy is then a single point with a search for lower electronic states, magnetic ones included. The values in optB88-vdW, rev-vdW-DF2 and RPBE are such single points on r²SCAN+rVV10's structures, and not those methods' own minima or saddles. RPBE has no dispersion term, so can put a state that dispersion binds, as it does a large adsorbed molecule, far too high.", "search_for_poses": "The bound state is the lowest unreacted one that the searches for reactions met, so only places near the reacting sites were tried.", "search_for_reactions": "The sorts of reaction were chosen by rule, from the molecule's groups and the face's sites. Each was searched with the potential PET-MAD (PET-MAD-S 1.6, learned from r²SCAN without spin), with D3(BJ) added, from many docked starts at a few sites of each kind, by climbing from half-made bonds and by driving them. DFT followed the likeliest paths of the likeliest sorts, going by their tops and by how firmly their products are held. A product is its own path's, and a lower one may lie at another site. A saddle has a negative curvature in DFT, and was followed down on both sides. No barrier was searched for between the gas, the bound state and a path's own start. A lower path, or another reaction altogether, may exist.", "warnings": "The optimiser's points go through the program's interface for dynamics, which can warn of a trajectory's energy whenever the search jumps to an unrelated structure. A real change of electronic state at a given structure shows against its single point, and is then listed as a doubt.", "states": "All of these are r²SCAN+rVV10's, unless a key names another method. An atom's number is its place in the cell, and a bonded neighbour is any atom within about 1.3 times the sum of the covalent radii, which at a saddle can be a mere contact. Energies count from the surface before the step, with any arriving gas far away. An imaginary wavenumber is from DFT's curvature along a direction that the optimiser's model gave, so its size is a lower limit. Where a molecule has no bound empty level, its LUMO is a state of its box. The dipole is the whole cell's, and is positive where its positive end is on top. Lists of vibrations hold the other atoms still, and so can give a smaller imaginary one. Positions are those of the molecule and the atoms that hold it, with the vacuum along +z."}, "known_errors": ["This method's transition states missed our check against measurements: r²SCAN+rVV10 put 18 of 19, mostly of small molecules on silicon and metals, lower against the gas than experiments do, and was off by 0.38 eV on average (76% of their mean size, or 3.7 decades in a rate at 250 °C), and rev-vdW-DF2 by 0.30 eV (59%). A second check judged r²SCAN+rVV10's mean errors by pass marks that we fixed beforehand. Its measurements are mostly of small molecules, and its desorptions mostly of weakly bound ones, near 200 K. The 55 free-energy barriers to desorption from metals were 22% off, mostly too high, which passes, but is no better than guessing one value for all (rev-vdW-DF2 was 30% off, mostly too low, and misses). Without Au and Ag r²SCAN+rVV10's error is 32%, which would miss. The 31 on bare oxides and graphite were 18% off, which passes (rev-vdW-DF2 was 29% off, and misses). The 20 prefactors of desorption were 1.5 decades off, mostly too high, which only just passes, but is no better than guessing one value for all. The 16 free-energy barriers to a first reaction on metals were 26% off, mostly too low, which misses (rev-vdW-DF2 was 26% off, mostly too low, and misses). The 14 free-energy barriers to a layer's decomposition on metals were 51% off, mostly too high, which misses, and is no better than guessing one value for all (rev-vdW-DF2 was 50% off, and misses). The worst was four times too high, in a perfect layer that left its fragments no free site, and 3 more layers gave no value. The 10 chances that a precursor reacts at a collision were 4.2 decades off, too high in 8, which misses, and is no better than guessing one value for all (rev-vdW-DF2 was 4.0 decades off, too high in 8, and misses). About half of those references are our estimates from the dose that saturates a face, whereas the calculation is for its best site. The 12 chances that H₂ or CH₄ reacts at a collision with a metal were 1.6 decades off, too high in 12, which passes (rev-vdW-DF2 was 1.0 decades off, too high in 10, and passes). The 43 full layers' densities were 27% off, which misses. On metals the outcome was right for 42 of 43 molecules that react on heating, and 18 of 27 that leave whole, which misses. Another 5 of its slowest cases hadn't ended. No rate was checked for a precursor of Mo, Ru or Hf, on a native oxide, or for any precursor on a layer.", "Outside the rates, energies are electronic ones, extrapolated to no smearing, with no zero-point, thermal or entropy terms and no spin–orbit coupling. They hold for this slab and coverage, and the slab's size wasn't varied for this case.", "The layer is one small, perfect patch, and its neighbours' rearranging adds noise to every energy. A molecule beside a gap, a step or an earlier loss may go much sooner. One that has made further bonds to the face or to its neighbours, which this layer leaves out, may go much later.", "These are calculated steps on ideal slabs, and no forecast of whether or where a film grows, even where the methods agree. A rule that we built on such steps called 22 of 50 published cases of selective deposition rightly (44%), where always saying “no selectivity” gets 25."], "doubts": ["Some of these results are doubtful; see the notes after them."], "binding": {"value": {"quantity": "adsorption energy, which is negative where it binds. With its sign turned it's the barrier to desorption, if none lies in the way of adsorption"}, "held_by": "no bond or hydrogen bond, going by distances", "shortest_distances_Å": {"its H to the face's O": 2.66}, "states": {"the surface alone": {"bonded_neighbours_Å": {"O95": "C94 1.26, W71 2.07", "O121": "C122 1.26, W75 2.09"}, "bader_charges_e": {"O95": -1.23, "O121": -1.23}, "work_function_eV": 3.63, "dipole_e_Å": 1.14}, "the free molecule": {"bonded_neighbours_Å": {"H129": "H130 0.74"}, "bader_charges_e": {"H129": 0.0}, "homo_lumo_gap_eV": {"r²SCAN+rVV10": 10.91}}, "the bound molecule": {"bonded_neighbours_Å": {"O95": "C94 1.26, W71 2.07", "O121": "C122 1.26, W75 2.09", "H129": "H130 0.75"}, "bader_charges_e": {"O95": -1.23, "O121": -1.23, "H129": 0.03, "sum over the atoms from the gas": 0.0}, "work_function_eV": 3.65, "dipole_e_Å": 1.12}}, "vibrations": {"method": "r²SCAN+rVV10, harmonic, with imaginary wavenumbers written as negative", "moving_atoms": "H2", "zero_point_energy_less_the_reactants_eV": 0.07, "wavenumbers_per_cm": [4360, 395, 275, 192, 168, 111]}, "positions_Å": "W71 1.94 9.29 12.67; W75 4.44 10.36 12.67; C94 0.69 8.75 15.32; O95 1.71 9.20 14.73; O121 4.68 10.46 14.74; C122 5.68 10.95 15.33; H129 3.20 9.83 16.86; H130 3.12 9.87 17.60"}, "reactions": [{"sort": "the group's replacement by the co-reactant", "equation": "CHO₂* + H₂ → HCOOH + H*", "reacting_bonds": {"where_the_path's_search_began": "at a W atom bonded to one O and ten W, for the first molecule that was tried", "bonds_to_form": ["H130–O123"], "bonds_to_break": ["H129–H130"], "pairs_that_the_search_drew_together": ["H129–W80"], "bonds_free_to_break_or_stay": ["O121–W75", "O123–W80"]}, "outcome": "One saddle was found on the path.", "doubts": ["Some of these results are doubtful; see the notes after them."], "values": [{"quantity": "barrier, from the bound molecule to the highest saddle"}, {"quantity": "energy of the highest saddle, from the reactants apart", "eV": {"optB88-vdW": 0.92, "rev-vdW-DF2": 0.87, "RPBE": 0.98}}, {"quantity": "reaction energy with all the products on the surface, from the reactants apart"}, {"quantity": "reaction energy with the by-product in the gas, from the reactants apart"}, {"quantity": "desorption energy of the by-product, which includes the surface's relaxation afterwards, with no barrier searched for"}], "states": [{"state": "the path's start", "is": "a minimum", "energy_eV": 0.68, "lengths_Å": {"H130–O123": 2.18, "H129–H130": 0.83, "H129–W80": 1.89, "O121–W75": 1.95, "O123–W80": 4.03}, "bonded_neighbours_Å": {"W75": "O121 1.95, 10 W at 2.71 to 3.21", "W80": "H129 1.89, H130 1.95, 10 W at 2.65 to 3.17", "O121": "C122 1.31, W75 1.95", "O123": "C122 1.21", "H129": "H130 0.83, W80 1.89", "H130": "H129 0.83, W80 1.95"}, "bader_charges_e": {"W75": 0.48, "W80": 0.15, "O121": -1.23, "O123": -1.21, "H129": -0.06, "H130": 0.02, "sum over the atoms from the gas": -0.03}, "work_function_eV": 3.94, "dipole_e_Å": 0.89, "other_bonds_since_the_reactants": "W80–H130 formed"}, {"state": "the saddle", "is": "a saddle", "lengths_Å": {"H130–O123": 1.33, "H129–H130": 0.95, "H129–W80": 1.81, "O121–W75": 2.03, "O123–W80": 3.57}, "angles_deg": {"H129–H130–O123": 157, "W80–O123–H130": 16}, "imaginary_wavenumber_per_cm": 774, "bonded_neighbours_Å": {"W75": "O121 2.03, 10 W at 2.71 to 3.17", "W80": "H129 1.81, 10 W at 2.66 to 3.18", "O121": "C122 1.26, W75 2.03", "O123": "C122 1.25", "H129": "H130 0.95, W80 1.81", "H130": "H129 0.95"}, "bader_charges_e": {"W75": 0.4, "W80": 0.21, "O121": -1.25, "O123": -1.18, "H129": -0.35, "H130": 0.39}, "work_function_eV": 3.73, "dipole_e_Å": 1.06}, {"state": "the path's end", "is": "a minimum", "lengths_Å": {"H130–O123": 1.04, "H129–H130": 1.29, "H129–W80": 1.76, "O121–W75": 2.07, "O123–W80": 3.66}, "bonded_neighbours_Å": {"W75": "O121 2.07, 10 W at 2.71 to 3.16", "W80": "H129 1.76, 10 W at 2.66 to 3.18", "O121": "C122 1.23, W75 2.07", "O123": "H130 1.04, C122 1.29", "H129": "W80 1.76", "H130": "O123 1.04"}, "bader_charges_e": {"W75": 0.34, "W80": 0.24, "O121": -1.26, "O123": -1.19, "H129": -0.42, "H130": 0.57}, "work_function_eV": 3.61, "dipole_e_Å": 1.16}, {"state": "the surface after the step", "is": "a minimum", "lengths_Å": {"H129–W80": 1.83}, "bonded_neighbours_Å": {"W75": "10 W at 2.61 to 3.13", "W80": "H129 1.83, 10 W at 2.61 to 3.18", "H129": "W80 1.83, W81 1.97, W84 2.04"}, "bader_charges_e": {"W75": 0.02, "W80": 0.17, "H129": -0.46}, "work_function_eV": 3.67, "dipole_e_Å": 1.11, "other_bonds_since_the_reactants": "W81–H129 and W84–H129 formed"}, {"state": "the leaving gas", "is": "a molecule of CH₂O₂", "lengths_Å": {"H130–O123": 0.97}, "bonded_neighbours_Å": {"O121": "C122 1.20", "O123": "H130 0.97, C122 1.34", "H130": "O123 0.97"}, "bader_charges_e": {"O121": -1.21, "O123": -1.15, "H130": 0.59}, "homo_lumo_gap_eV": {"r²SCAN+rVV10": 6.07}}], "vibrations_at_its_top": {"method": "r²SCAN+rVV10, harmonic, with imaginary wavenumbers written as negative", "moving_atoms": "CH3O2", "zero_point_energy_less_the_reactants_eV": 0.07, "wavenumbers_per_cm": [3002, 1965, 1724, 1546, 1387, 1356, 1054, 1003, 968, 721, 406, 343, 289, 189, 177, 120, 104, -778]}, "positions_Å": {"the saddle": "W75 4.46 10.38 12.71; W80 6.93 11.49 12.61; O121 4.39 10.31 14.73; C122 4.98 10.46 15.84; O123 6.03 11.11 16.04; H124 4.49 9.99 16.70; H129 7.28 11.85 14.35; H130 6.60 11.49 14.91", "the surface after the step": "W75 4.44 10.38 12.54; W80 6.91 11.46 12.56; W81 6.72 14.22 12.72; W84 9.47 12.58 12.71; H129 7.66 12.75 13.62"}, "notes_on_the_results": {"doubts": ["The path's start lies 0.68 eV above the reactants apart. No path up to it was converged, so a higher saddle may lie there."]}}], "notes_on_the_results": {"doubts": ["The layer is crowded, in that its weakest molecule gains 0.9 eV less than a lone one in r²SCAN+rVV10. Any one molecule's loss can relieve that, so a fast loss may only thin the layer."]}, "run_times": ["r²SCAN+rVV10 relaxation, with the learned potential PET-MAD choosing the steps, 7 runs (125 to 130 atoms): 157 to 873 s each on 16 vCPUs (AMD EPYC, Intel Xeon).", "r²SCAN+rVV10 single point, with a search for lower electronic states, 13 runs (125 to 130 atoms): 889 to 4,025 s each on 16 vCPUs (AMD EPYC, Intel Xeon).", "r²SCAN+rVV10 relaxation of a molecule in the DFT code, with the learned potential PET-MAD choosing the steps, 3 runs (2 to 5 atoms): 13 to 72 s each on 8 vCPUs (AMD EPYC, Intel Xeon).", "r²SCAN+rVV10 single point of a molecule in the DFT code, with a search for lower electronic states, 3 runs (2 to 5 atoms): 18 to 95 s each on 8 vCPUs (AMD EPYC, Intel Xeon).", "search for the step's paths with the learned potential PET-MAD and D3(BJ) (130 atoms): 3,479 s on 32 vCPUs (Intel Xeon).", "r²SCAN+rVV10 search for saddles and their ends in the DFT code, with the learned potential PET-MAD choosing the steps, 4 runs (130 atoms): 2,008 to 24,052 s each on 16 vCPUs (AMD EPYC, Intel Xeon).", "anneals by molecular dynamics, and relaxations with a learned potential, and not DFT, 2 runs (125 atoms): 21 to 37 s each on one shared H100.", "rev-vdW-DF2 single point of a molecule in the DFT code, with a search for lower electronic states, 3 runs (2 to 5 atoms): 10 to 44 s each on 8 vCPUs (AMD EPYC, Intel Xeon).", "optB88-vdW single point of a molecule in the DFT code, with a search for lower electronic states, 3 runs (2 to 5 atoms): 10 to 42 s each on 8 vCPUs (AMD EPYC, Intel Xeon).", "RPBE single point of a molecule in the DFT code, with a search for lower electronic states, 3 runs (2 to 5 atoms): 6 to 26 s each on 8 vCPUs (AMD EPYC, Intel Xeon).", "rev-vdW-DF2 single point, with a search for lower electronic states, 2 runs (128 to 130 atoms): 534 to 633 s each on 16 vCPUs (AMD EPYC).", "optB88-vdW single point, with a search for lower electronic states, 2 runs (128 to 130 atoms): 628 to 828 s each on 16 vCPUs (Intel Xeon).", "RPBE single point, with a search for lower electronic states, 2 runs (128 to 130 atoms): 667 to 1,083 s each on 16 vCPUs (AMD EPYC, Intel Xeon).", "rev-vdW-DF2 single points on 4 structures in the DFT code, with a search for lower electronic states, 2 runs (130 atoms): 3,193 to 6,907 s each on 16 vCPUs (Intel Xeon).", "optB88-vdW single points on 4 structures in the DFT code, with a search for lower electronic states, 2 runs (130 atoms): 1,728 to 5,303 s each on 16 vCPUs (AMD EPYC, Intel Xeon).", "RPBE single points on 4 structures in the DFT code, with a search for lower electronic states, 2 runs (130 atoms): 1,826 to 2,415 s each on 16 vCPUs (AMD EPYC, Intel Xeon).", "r²SCAN+rVV10 force constants by finite differences in the DFT code, 5 runs (125 to 130 atoms): 379 to 2,403 s each on 16 vCPUs (AMD EPYC).", "r²SCAN+rVV10 force constants by finite differences in the DFT code, 2 runs (2 to 5 atoms): 25 to 75 s each on 8 vCPUs (AMD EPYC)."]}